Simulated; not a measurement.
{"step": "SiF2* → SiF* + F*", "face": "PtSi(011)", "about": "Part of a network of reactions for the thermal atomic layer deposition of PtSi on itself. The slab was cut from the crystal at rev-vdW-DF2's lattice (a = 5.657, b = 3.626, c = 5.967 Å), and is 8.2 Å thick, with its lowest 50% of atoms held and Si outermost. In rev-vdW-DF2 it had the lowest surface energy of 37 endings of 9 low-index faces that aren't polar, each in its smallest cell, at chemical potentials midway between those of the film's equilibria with its two neighbouring solids. In rev-vdW-DF2's tests of this slab with Cl, CO and an adatom, a finer k-mesh than the energies' moved an energy of adsorption by up to 0.02 eV (1.4%), and more held layers by 0.11 eV (9.7%), where the percentages are of those energies' mean size.", "method": "Plane-wave PAW DFT in our DFT code. rev-vdW-DF2 made the structures and vibrations, from starts that learned potentials proposed, and r²SCAN+rVV10, optB88-vdW and RPBE are single points on those structures. optB88-vdW is close kin to rev-vdW-DF2, so their agreement shows little, and RPBE has no dispersion, so it binds large fragments too weakly. A star marks what is adsorbed. Each fragment is alone in its cell on a clean face, where a film that grows is crowded and rough. Energies are electronic, with no zero-point energy unless they say so. The slab is Pt48Si48, with its lowest 48 atoms held, in a cell of 1.58 nm² by 25 Å, with a dipole correction. Its k-mesh is 2×2 shifted for structures and 2×2 shifted for energies, which are extrapolated from a Gaussian smearing of 0.2 eV. Each energy had a search for lower electronic states. rev-vdW-DF2's also tested for a magnet, and the other methods have spin only where it found one. Wavenumbers are with the slab held still, so by the reduced mass the stretch of a bond to one of its atoms is too low, by up to about half where that atom is much the lighter. Reactants and products are each at their lowest found, and apart, from runs that aren't among those timed here. Free molecules and solids were relaxed in rev-vdW-DF2 too, in cells and meshes of their own, and each method has one cutoff for them and the slab. Atoms count as bonded within 1.22 times the sum of their covalent radii plus 0.1 Å, and hollows of different stacking aren't told apart.", "search": "The learned potential PET-MAD began 18 scans and 40 guesses with the bonds half made, and refined the lowest, which it also tried at 24 other places. Another learned potential climbed from 32 copies of the lowest tops. DFT tried 3 of the lowest paths, and a lower one may exist. Moves between sites and conformers are taken to be faster than the step. One calculator jumped between all these structures, which is the likely cause of any warning on its trajectory's energy.", "known_errors": ["Against 15 barriers of small molecules on Ru, Rh, Ir and NiAl, derived from measurements (three are those of functionals that match molecular beams, one of them RPBE), the mean absolute error was 0.41 eV (46% of the mean size) in rev-vdW-DF2, 0.50 (55%) in r²SCAN+rVV10, 0.35 (39%) in optB88-vdW and 0.16 (18%) in RPBE. On average rev-vdW-DF2 put the 7 from the gas 0.56 eV (77%) too low, the 5 splittings on the surface 0.29 eV (31%) too low and the 3 recombinations 0.28 eV (22%) too high. In rev-vdW-DF2, 29 differences between them of over 0.2 eV (0.87 on average) were 58% off, and 86% had the right sign. So rev-vdW-DF2 missed our pass mark (0.2 eV and 25%, with differences under 50% off and 85% right in sign). RPBE met it. Trends between faces are barely tested. No measured case had a halogen, a precursor or a large ligand, or was on Mo or a silicide.", "A random 162 steps were searched again on PET-MAD alone, about three times as hard and from another seed. In rev-vdW-DF2 its top was over 0.1 eV lower (about 14% of a typical barrier) in 24, and that much higher in 11. Only 10 of the lower ones were converged saddles that lead to the products, and those were at most 0.5 eV lower.", "As a test of the program alone, VASP made r²SCAN+rVV10 single points on the same structures for 1099 steps of smaller fragments without spin. Its barriers differed from our DFT code's by a mean 0.004 eV (0.6% of their mean size), and by at most 0.03."], "outcome": "The top is a saddle that was converged on DFT's forces, with a negative curvature along its mode. DFT relaxations from its two sides gave the structures before and after it. Those could stop at 0.05 eV/Å, so either may be a shelf and no true minimum.", "top_above_the_reactants_eV": {"rev-vdW-DF2": 0.69, "r²SCAN+rVV10": 0.71, "optB88-vdW": 0.75, "RPBE": 0.85, "range": "0.16 eV, 21% of their mean size (0.06 eV without RPBE)"}, "top_above_the_free_molecule_eV": {"rev-vdW-DF2": -1.22, "r²SCAN+rVV10": -1.59, "optB88-vdW": -1.15, "RPBE": -0.6, "range": "0.99 eV, 87% of their mean size (0.44 eV without RPBE)", "signs": "agree"}, "reaction_energy_eV": {"rev-vdW-DF2": -0.28, "r²SCAN+rVV10": -0.37, "optB88-vdW": -0.23, "RPBE": -0.28, "range": "0.14 eV, 48% of their mean size (0.14 eV without RPBE)", "signs": "agree"}, "rates": {"about": "By transition-state theory, at kT/h over the highest in free energy of the top and the two sides, with no tunnelling, diffusion or count of equivalent paths. Where two fragments meet, a constant is per site, and is to be multiplied by both coverages. The adsorbate's atoms vibrate harmonically on a rigid slab, with imaginary modes and those under 50 cm⁻¹ raised to that, which understates the entropy of what is loosely bound.", "°C": [200, 300, 400], "forward": {"rev-vdW-DF2_zero_point_change_to_the_top_eV": -0.02, "rev-vdW-DF2_prefactor_over_the_top_at_300_°C_per_s": "2.6e+12", "log10_rate_constant_per_s": {"rev-vdW-DF2": [5.3, 6.5, 7.4], "r²SCAN+rVV10": [5.1, 6.4, 7.3], "optB88-vdW": [4.7, 6.0, 7.0], "RPBE": [3.6, 5.2, 6.3], "range": [1.7, 1.3, 1.1], "range_without_RPBE": [0.6, 0.5, 0.4]}}, "backward": {"rev-vdW-DF2_zero_point_change_to_the_top_eV": -0.01, "rev-vdW-DF2_prefactor_over_the_top_at_300_°C_per_s": "3.0e+12", "log10_rate_constant_per_s": {"rev-vdW-DF2": [2.3, 4.1, 5.3], "r²SCAN+rVV10": [1.1, 3.1, 4.5], "optB88-vdW": [2.2, 4.0, 5.3], "RPBE": [0.6, 2.7, 4.1], "range": [1.7, 1.4, 1.2], "range_without_RPBE": [1.2, 1.0, 0.8]}}, "from_the_gas": {"about": "Of an ideal gas that is trapped at every collision, and then either leaves or takes this step, on 15 sites a nm².", "collisions_per_site_and_s_at_10_Pa": [9900.0, 9000.0, 8300.0], "log10_chance_per_collision": {"rev-vdW-DF2": [0.0, 0.0, 0.0], "r²SCAN+rVV10": [0.0, 0.0, 0.0], "optB88-vdW": [0.0, 0.0, 0.0], "RPBE": [0.0, -0.2, -0.6], "range": [0.0, 0.2, 0.6], "range_without_RPBE": [0.0, 0.0, 0.0]}}}, "in_rev-vdW-DF2": {"apart": {"SiF2*": "Si to 2 Pt and 1 Si", "F*": "F to 1 Si", "SiF*": "Si to 2 Pt and 1 Si"}, "along_the_path": {"before": {"eV_against_the_top_on_the_structures_mesh": -0.47, "parting_F1–Si2_Å": 1.61, "bonded": "Si to 2 Pt"}, "top": {"eV_against_the_top_on_the_structures_mesh": 0.0, "parting_F1–Si2_Å": 2.22, "bonded": "F to 1 Si; Si to 2 Pt"}, "after": {"eV_against_the_top_on_the_structures_mesh": -0.86, "parting_F1–Si2_Å": 4.11, "bonded": "F to 1 Si; Si to 3 Pt and 2 Si"}}, "at_the_top": {"bonds_to_the_slab_Å": {"F1–Si(s)": [1.72], "Si2–Pt(s)": [2.33, 2.33]}, "own_bonds_Å": {"F1–Si2": 2.22, "Si2–F3": 1.6}, "bader_charge_e": 0.12, "bader_charges_e": {"F1": -0.87, "Si2": 1.83, "F3": -0.84}, "work_function_eV": {"clean": 5.07, "with_it": 5.08}, "d_band_centre_of_the_bonded_atoms_when_clean_eV": -3.4, "largest_move_of_a_slab_atom_Å": 0.31, "wavenumbers_cm-1": "107i 91 120 166 187 254 323 489 875", "structure_Å": "F1 0.00 0.00 1.35; Si2 -0.43 2.12 0.85; F3 0.05 2.53 2.31; Si(s) 0.56 -0.51 -0.19; Pt(s) 0.84 1.81 -1.08; Pt(s) -2.08 2.70 -0.68"}}, "notes": ["No barrier was sought between the gas and its adsorbed state."], "run_times": ["a search for a fragment's poses with the learned potential PET-MAD (99 atoms): 655 s on 16 vCPUs (Intel Xeon).", "a search for a step's saddles with the learned potential PET-MAD (99 atoms): 733 s on 16 vCPUs (AMD EPYC).", "rev-vdW-DF2 search for a saddle and its ends in our DFT code, with the learned potential PET-MAD choosing the steps (99 atoms): 3,089 s on 16 vCPUs (Intel Xeon).", "rev-vdW-DF2 relaxation of a slab in our DFT code (96 atoms): 43 s on 16 vCPUs (AMD EPYC).", "rev-vdW-DF2 single point on a slab in our DFT code, with a search for lower electronic states, 3 runs (96 to 99 atoms): 25 to 326 s each on 16 vCPUs (AMD EPYC).", "r²SCAN+rVV10 single point on a slab in our DFT code, with a search for lower electronic states, 2 runs (96 to 99 atoms): 137 s each on 16 vCPUs (AMD EPYC).", "optB88-vdW single point on a slab in our DFT code, with a search for lower electronic states, 2 runs (96 to 99 atoms): 42 to 54 s each on 16 vCPUs (AMD EPYC, Intel Xeon).", "RPBE single point on a slab in our DFT code, with a search for lower electronic states, 2 runs (96 to 99 atoms): 25 to 27 s each on 16 vCPUs (AMD EPYC).", "searches for saddles and their ends with a learned potential, and not DFT (99 atoms): 30 s on one shared H100.", "rev-vdW-DF2 force constants of an adsorbate by finite differences in our DFT code (99 atoms): 309 s on 16 vCPUs (AMD EPYC)."]}